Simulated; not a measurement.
{"formula": "SrZrSi3O9", "space_group": "P-6c2", "property": "piezoelectric response", "method": {"name": "r²SCAN, from the Berry phases and stresses of strained cells, the Born charges and the vibrations at Γ, at 0 K", "program": "dft", "known_error": "In our tests of r²SCAN on three crystals like wurtzite, d₃₃ was 2 to 20% from the measured one, and a soft crystal's coefficients, or those whose electrons' and atoms' parts largely cancel, can be much further off."}, "notes": ["The coefficients are the independent ones of one domain, in Voigt's notation, with x along a and y in the plane of a and b. e is for a held strain, and d for a free crystal. Both change sign in the inverted crystal.", "The remaining notes are on the crystal's structure and ground state.", "The gap in r²SCAN is typically 20 to 30% too narrow, by our tests."], "caution": "Some of these results are doubtful; see the notes after them.", "structure": {"cell": {"a": 6.632, "c": 10.071}, "sites": [["Sr", "2a", 0, 0, 0], ["Zr", "2c", "1/3", "2/3", 0], ["Si", "6k", 0.4323, 0.0531, 0.25], ["O", "6k", 0.4202, 0.2929, 0.25], ["O", "12l", 0.0866, 0.3917, 0.1162]], "relaxed_in": "r²SCAN", "starting_structure": "a guess, made by putting other elements into a known structure and scaling its cell"}, "values": {"largest_longitudinal_e_C_per_m2": 0.08, "largest_longitudinal_d_pC_per_N": 0.8, "largest_shear_d_pC_per_N": 1.5, "size_of_hydrostatic_d_pC_per_N": 0.0, "largest_longitudinal_g_mV_m_per_N": 10.2, "largest_thickness_coupling_k2_percent": 0.0, "largest_shear_thickness_coupling_k2_percent": 0.2, "largest_clamped_film_e31f_C_per_m2": 0.11, "largest_harvesting_figure_GPa": 0.16, "e_C_per_m2": {"e22": 0.08}, "d_pC_per_N": {"d22": 0.8}, "elastic_constants_GPa": {"C11": 171, "C12": 66.9, "C13": 83.8, "C33": 206, "C44": 51.1}}, "ground_state": {"method": "r²SCAN", "program": "dft", "energy_above_hull_meV_per_atom": 10, "magnetic_order": "none"}, "notes_on_the_results": {"notes": ["The longitudinal e is largest in size along the lattice's [1 −1 0], at +0.08 C/m². Of that, +0.06 comes from the electrons with the atoms held, and +0.02 from the atoms' shifts.", "A plate's most nearly longitudinal thickness vibration has a coupling k² of under 0.1%, however the plate is cut. A shear thickness vibration's k² is up to 0.2%, with the normal along a. Its motion is along (x, y, z) = (0.00, 1.00, 0.00), with an e of 0.08 C/m² in size and a stiffness at zero field of 51.9 GPa. The static permittivity along that normal is 8.6.", "In a film that its substrate holds in the plane, the transverse coefficient e₃₁,f, which is the charge on its faces for a stretch in the plane, is up to 0.11 C/m² in size, with the film's normal along the lattice's [1 −1 0]. With that normal, e₃₁,f is −0.11 C/m² for a stretch along (x, y, z) = (0.50, 0.87, 0.00), against −0.04 for one across that. Of the −0.11, −0.08 comes from the electrons with the atoms held, and −0.03 from the atoms' shifts. The harvesting figure e₃₁,f²/ε is up to 0.16 GPa, with the normal along the lattice's [1 −1 0], where the film's relative permittivity is 8.6.", "In size, the largest longitudinal d is 0.8 pC/N, along the lattice's [1 −1 0]. The largest voltage coefficient g of a plate with electrodes on its faces, which is d over the free crystal's permittivity, both along its normal, is 10.2 mV m/N, along the lattice's [1 −1 0]. The largest shear coefficient of any cut is 1.5 pC/N in size, with the field along a, and the shear in a plane that contains the field. The crystal isn't polar, so an equal pressure on all sides gives no polarisation.", "No total e here reaches 0.1 C/m², and two programs' values can differ by 0.02 C/m², so e and the figures that follow from it are rough."]}, "run_times": {"this_property": ["r²SCAN DFPT Γ-point phonons, permittivity and Born charges with their ground state (28 atoms, 48 k-points, further k-points of its own for the field's response): 1.9 min on 16 vCPUs (Intel Xeon).", "r²SCAN single point with Berry-phase polarisation, 5 runs (28 atoms, 48 k-points): 25 to 47 s each on 4 vCPUs (Intel Xeon), summing to 2.8 min.", "Together these used 41 vCPU-minutes."]}}